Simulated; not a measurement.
{"formula": "FeSO3", "space_group": "R-3", "property": "lattice thermal conductivity", "of": {"temperature_K": 300}, "method": {"name": "the phonons' Boltzmann equation with three-phonon, four-phonon and isotope scattering but none by spins, and wave-like tunnelling between branches, on forces from r²SCAN+U", "program": "The DFT code, phono3py 4.13 and FourPhonon 1.3, with our own scripts for the force constants", "known_error": "In our test of r²SCAN near 300 K on 44 crystals that are bonded in three dimensions, it lay typically 13% above single crystals' measured values and 50% above polycrystals', and one in ten was off by a factor of 2. None of those was a metal or a magnet, or held hydrogen."}, "notes": ["Those differ slightly, which adds to the error of any difference between the runs, and can by itself fail a check.", "The conductivity is a mean over directions, for the perfect lattice as it is at 0 K, whether or not that survives to this temperature.", "The force constants were fitted to the forces in 48 randomly displaced supercells, with Born charges found by perturbation theory with PBEsol+U, on the crystal as relaxed in that, with a U of 3.5 eV on Fe.", "The forces are those of the antiferromagnetic state that was calculated, at 0 K. Heat that the spins carry is left out, and so is their scattering of phonons. That scattering would lower the lattice's part, above all where the spins are disordered. In our test at 300 K, MnF₂, MnO and MnTe, and NiO and Fe₂O₃ with a U, came out at 0.7 to 1.4 times their measured conductivities, but Cr₂O₃ at 3.4 times.", "The strongest bonds set the cubic forces' share, which says little of a loosely held atom.", "The carriers' medians are weighted by the heat that each mode carries, and that of the free path needn't be the product of the other two. These medians follow whichever modes still carry the heat, so more scattering can raise them.", "Branches are counted from the lowest at each wavevector.", "The phonons' mesh has 189 wavevectors, and a listed mode's share of the heat is that of all its equivalent wavevectors together. The modes nearest Γ also stand for the longer waves that the mesh misses, so their shares, and those of the lowest frequencies, depend on the mesh.", "Tunnelling between branches is in the conductivity, and is left out of the shares of the heat and of the medians.", "An element's sites are numbered in the order in which the structure lists them.", "The heat capacity and the diffusivity too are the vibrations' alone.", "Wavevectors q are in the reciprocal axes of the conventional cell. After ≡ comes the shortest equivalent one.", "The remaining notes are on the crystal's structure and ground state.", "In our tests on oxides, the gap in r²SCAN with a U missed measured ones by 0.5 eV on average, and was about as often too wide as too narrow.", "r²SCAN+U can choose the wrong magnetic order, or give one to a crystal that really has none."], "caution": "The crystal's structure or ground state is in some doubt; see the notes after the results.", "structure": {"cell": {"a": 12.799, "c": 7.811}, "sites": [["Fe", "18f", 0.0481, 0.2729, 0.0869], ["S", "18f", 0.0122, 0.1696, 0.6943], ["O", "18f", 0.017, 0.7328, 0.3674], ["O", "18f", 0.0377, 0.856, 0.1201], ["O", "18f", 0.0903, 0.8507, 0.7222]], "relaxed_in": "r²SCAN+U (U = 2.5 eV on Fe)", "starting_structure": "a measured one from the Crystallography Open Database"}, "values": {"conductivity_W_per_m_K": 2.3, "conductivity_by_axis_W_per_m_K": {"a": 2.1, "b": 2.1, "c": 2.5}, "isotopically_pure_conductivity_W_per_m_K": 2.3, "conductivity_in_100_nm_grains_W_per_m_K": 1.9, "conductivity_by_axis_within_one_100_nm_grain_W_per_m_K": {"a": 1.8, "b": 1.8, "c": 2.0}, "frequency_below_which_heat_is_carried_in_100_nm_grains_cm-1": {"50%": 55, "90%": 163}, "percent_of_heat_by_the_lowest_three_branches_in_100_nm_grains": 75, "lattice_thermal_diffusivity_mm2_per_s": 0.93, "isochoric_heat_capacity_MJ_per_m3_K": 2.42, "heat_carriers": {"median_free_path_nm": 21, "median_speed_km_per_s": 2.9, "median_lifetime_ps": 5.8, "percent_of_heat_capacity_that_carries_half_the_heat": 0.69}, "frequency_below_which_heat_is_carried_cm-1": {"50%": 54, "90%": 144}, "percent_of_heat_by_frequency_cm-1": {"0 to 50": 42, "50 to 75": 36, "75 to 100": 6, "100 to 125": 4, "125 to 150": 2, "150 to 175": 2, "175 to 200": 2, "200 to 225": 1, "over 225": 4}, "percent_of_heat_by_branch": {"1": 32, "2": 26, "3": 22, "4": 2, "5": 2, "6": 1, "7 to 90": 15}, "modes_that_carry_the_most_heat": [{"branch": 1, "at": "q = (1/3, 0, 0)", "equivalent_wavevectors": 6, "frequency_cm-1": 27, "speed_km_per_s": 3.1, "lifetime_ps": 18, "percent_of_heat": 7.0}, {"branch": 3, "at": "q = (1/3, 0, 0)", "equivalent_wavevectors": 6, "frequency_cm-1": 55, "speed_km_per_s": 5.1, "lifetime_ps": 6.2, "percent_of_heat": 6.7}, {"branch": 2, "at": "q = (1/3, 0, 0)", "equivalent_wavevectors": 6, "frequency_cm-1": 30, "speed_km_per_s": 3.4, "lifetime_ps": 9.6, "percent_of_heat": 4.7}, {"branch": 3, "at": "q = (0, 0, 1/7)", "equivalent_wavevectors": 2, "frequency_cm-1": 34, "speed_km_per_s": 5.5, "lifetime_ps": 19, "percent_of_heat": 4.4}, {"branch": 3, "at": "q = (1/3, 0, 1/7)", "equivalent_wavevectors": 6, "frequency_cm-1": 60, "speed_km_per_s": 4.5, "lifetime_ps": 5.8, "percent_of_heat": 3.9}, {"branch": 2, "at": "q = (0, 1/3, 1/7)", "equivalent_wavevectors": 6, "frequency_cm-1": 30, "speed_km_per_s": 2.7, "lifetime_ps": 16, "percent_of_heat": 3.9}, {"branch": 1, "at": "q = (0, 1/3, 1/7)", "equivalent_wavevectors": 6, "frequency_cm-1": 30, "speed_km_per_s": 2.5, "lifetime_ps": 16, "percent_of_heat": 3.4}, {"branch": 3, "at": "q = (0, 1/3, 1/7)", "equivalent_wavevectors": 6, "frequency_cm-1": 67, "speed_km_per_s": 4.8, "lifetime_ps": 4.1, "percent_of_heat": 3.2}], "heat_capacity_weighted_anharmonic_linewidth_percent_of_frequency": 3.3, "cubic_forces_at_classical_thermal_displacements_percent_of_harmonic": 15, "four_phonon_percent_of_heat_carrying_phonons_scattering": 7, "tunnelling_percent_of_conductivity": 22}, "ground_state": {"method": "r²SCAN+U", "program": "dft", "energy_above_hull_meV_per_atom": 83, "magnetic_order": "antiferromagnetic"}, "notes_on_the_results": {"notes": ["The conductivity would be 6% higher without four-phonon scattering, and 1% higher in the relaxation-time approximation.", "Our own correction for the longest sound waves, which phono3py's mesh samples poorly, gives 14% of the conductivity.", "The grains' walls are taken to scatter every phonon. The conductivity in grains includes 0.49 W/(m K) of tunnelling, which was calculated again with the walls' scattering added to the modes' widths. The values by axis within one grain include tunnelling.", "Tunnelling isn't calculated again for the mean values without four-phonon scattering and with one isotope of each element, but is held at 0.49 W/(m K).", "By the fitted force constants, the lowest optical mode at Γ is 76 cm⁻¹, with 69% of its kinetic energy on Fe and 22% on O (10% on O1); and the lowest mode of the waves that double the cell, at q = (0, 1/2, 1) ≡ (1/2, 1/2, 0), is 48 cm⁻¹, with 42% of its kinetic energy on Fe, 35% on O (13% on O1 and 12% on O3) and 23% on S. A mode can be low because its atoms are heavy, so these shares needn't show which atom is held most loosely.", "A separate calculation of its harmonic spectrum, by frozen waves, found no imaginary mode at its own wavevectors.", "The remaining notes are on the crystal's structure and ground state.", "One compound that might be among its lowest competing phases, Fe₇S₈ (from the Materials Project, space group P3_121, with 45 atoms in its primitive cell), went uncalculated, so the energy above the hull may be too low."]}, "run_times": {"this_property": ["Drawing of randomly displaced supercells: 3 s on 4 vCPUs (AMD EPYC).", "r²SCAN+U single point, 50 runs (spin-polarised): from 56 s (90 atoms, 2 k-points) to 13 min (150 atoms, 2×2×2 k-mesh) on 16 vCPUs (AMD EPYC), summing to 2.5 h.", "r²SCAN+U single point, 2 runs (spin-polarised): 12 min (120 atoms, 2 k-points) and 24 min (90 atoms, 4 k-points) on 16 vCPUs (AMD EPYC).", "PBEsol+U single point, 2 runs (30 atoms, 3×3×3 k-mesh, spin-polarised): 23 to 33 s each on 4 vCPUs (AMD EPYC).", "PBEsol+U single point (30 atoms, 5×5×5 k-mesh, spin-polarised): 40 s on 16 vCPUs (AMD EPYC).", "PBEsol+U search for the lowest filling of the orbitals (30 atoms, 2×2×2 k-mesh, spin-polarised, light settings): 65 s on 4 vCPUs (AMD EPYC).", "PBEsol+U relaxation (30 atoms, 3×3×3 k-mesh, spin-polarised, 7 steps): 31 s on 16 vCPUs (AMD EPYC).", "PBEsol+U single point with band energies, 2 runs (30 atoms, 5×5×5 k-mesh, spin-polarised): 44 s (bands at 48 k-points) and 45 s (bands at 57 k-points) on 16 vCPUs (AMD EPYC).", "PBEsol+U DFPT permittivity and Born charges with their ground state (30 atoms, 3×3×3 k-mesh, spin-polarised): 5.6 min on 16 vCPUs (AMD EPYC).", "phono3py and FourPhonon, phonon Boltzmann transport with three-phonon scattering and randomly sampled four-phonon processes, after a fit of force constants to given forces (30 atoms, 189 three-phonon q-points): 6.8 min on 16 vCPUs (AMD EPYC).", "Together these used 54 vCPU-hours."]}}